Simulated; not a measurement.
{"formula": "Mg6RhAg", "space_group": "I4/mmm", "property": "relaxed structure and formation energy", "method": {"name": "r²SCAN", "program": "dft", "known_error": "On alloys and other crystals with few anions or none in our tests, it missed measured formation enthalpies by 0.05 eV per atom and volumes by 1.5% on average. Its competing phases and elements may have used any of our builds. Put on one zero, their energies agreed within 0.13 meV per atom in nine of ten, but about one magnetic run in fifty ended in another state."}, "notes": ["A learned potential took the relaxation's first steps, and DFT finished it. No distortion of lower symmetry was looked for, except any that an order of spins or orbitals brings, so the crystal may be unstable against one.", "The hull is built from a list of measured and predicted phases of these elements, in the same method. Most of those were relaxed by a learned potential and then loosely by DFT, which in a few left the potential's cell as it was.", "In our tests the cohesive energies of 22 transition metals missed by 0.4 eV per atom on average, and a compound carries its elements' errors in proportion.", "The states at the Fermi level are averaged over about 0.1 eV.", "A label such as Mg1 counts that element's sites, in the structure's order.", "The formation energy is relative to hcp Mg, fcc Rh and fcc Ag.", "Our list of phases has no other structure of this formula, so none was compared."], "values": {"formation_energy_eV_per_atom": -0.206, "energy_above_hull_meV_per_atom": 40, "cohesive_energy_eV_per_atom": 2.53, "band_gap_eV": 0.0, "states_at_fermi_level_per_eV_per_atom": 0.32, "unenhanced_sommerfeld_coefficient_mJ_per_K2_per_mol_of_atoms": 0.75, "density_g_per_cm3": 3.87, "volume_Å3_per_atom": 19.14, "magnetic_order": "none", "dimensions_of_bonding": 3, "is_polar": false, "nearest_neighbours_Å": {"Mg–Ag": 2.75, "Mg–Rh": 2.75, "Mg–Mg": 3.03}, "neighbours": {"Mg1": "12 Mg (4 at 3.05, 4 at 3.19 and 4 at 3.26 Å)", "Mg2": "2 Rh at 2.75 Å, 2 Ag at 2.75 Å and 9 Mg at 3.03 to 3.25 Å", "Rh": "8 Mg at 2.75 Å [cube]", "Ag": "8 Mg at 2.75 Å [cube]"}, "shortest_distances_of_other_pairs_Å": {"Rh–Ag": 3.25}, "lowest_mixture_of_other_formulas": [{"formula": "Mg44Rh7", "space_group": "F-43m", "share_of_atoms": 0.637, "formation_energy_eV_per_atom": -0.228, "structure_is_from": "the Materials Project"}, {"formula": "MgAg", "space_group": "Pm-3m", "share_of_atoms": 0.25, "formation_energy_eV_per_atom": -0.211, "structure_is_from": "the Materials Project"}, {"formula": "Mg2Rh", "space_group": "I4/mmm", "share_of_atoms": 0.113, "formation_energy_eV_per_atom": -0.429, "structure_is_from": "the Materials Project"}], "energy_above_that_mixture_meV_per_atom": 40}, "structure": {"cell": {"a": 4.598, "c": 14.49}, "sites": [["Mg", "4e", 0, 0, 0.2428], ["Mg", "8g", 0, 0.5, 0.1044], ["Rh", "2a", 0, 0, 0], ["Ag", "2b", 0, 0, 0.5]], "relaxed_in": "r²SCAN", "before_relaxation": {"source": "a calculated one from the Alexandria database", "space_group": "I4/mmm", "cell": {"a": 4.612, "c": 14.673}, "sites": [["Mg", "4e", 0, 0, 0.2436], ["Mg", "8g", 0, 0.5, 0.1051], ["Rh", "2a", 0, 0, 0], ["Ag", "2b", 0, 0, 0.5]]}}, "notes_on_the_results": {"notes": ["No lower state came from starting with parallel or opposed spins."]}, "run_times": {"relaxation_and_ground_state": ["The learned potential PET-MAD, first guess at the structure, which DFT may not use (8 atoms): 16 s on 4 vCPUs (AMD EPYC).", "r²SCAN single point, 8 runs: from 6 s (8 atoms, 243 k-points, light settings) to 20 s (16 atoms, 128 k-points, spin-polarised, light settings) on 4 vCPUs (AMD EPYC), summing to 80 s.", "r²SCAN single point, 2 runs (16 atoms, spin-polarised, light settings): 11 s (128 k-points) and 13 s (144 k-points) on 16 vCPUs (AMD EPYC).", "r²SCAN relaxation (8 atoms, 243 k-points, 5 steps): 16 s on 4 vCPUs (AMD EPYC).", "r²SCAN relaxation (8 atoms, 576 k-points, 5 steps): 9 s on 16 vCPUs (AMD EPYC).", "r²SCAN single point with band energies (8 atoms, 288 k-points, bands at 153 k-points): 14 s on 4 vCPUs (AMD EPYC).", "Together these used 17 vCPU-minutes."]}}